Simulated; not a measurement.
{"formula": "Sc2SnSe4", "space_group": "Cmcm", "property": "spin–orbit splittings at the band edges", "method": {"name": "r²SCAN with spin–orbit coupling", "program": "dft", "known_error": "In our tests on 11 semiconductors with no atom heavier than tellurium, r²SCAN's split-off energies were typically 5% under the measured ones (in Carrier and Wei, arXiv:cond-mat/0403409), while its gaps are usually too narrow, and its spin splittings have had only one test against measurement (Sakano et al., arXiv:1205.3005)."}, "notes": ["The bands, and so the gap, were made self-consistent with spin–orbit coupling, with no atom moved.", "The crystal has an inversion, which with time reversal keeps every level twofold, so no band's spins are split.", "Coordinates of k are in the reciprocal axes of the conventional cell."], "caution": "The crystal's structure or ground state is in some doubt; see the notes after the results.", "structure": {"cell": {"a": 3.917, "b": 12.971, "c": 13.495}, "sites": [["Sc", "8f", 0, 0.3608, 0.0617], ["Sn", "4c", 0, 0.0912, 0.25], ["Se", "4a", 0, 0, 0], ["Se", "4c", 0, 0.4387, 0.25], ["Se", "8f", 0, 0.2678, 0.6141]], "relaxed_in": "r²SCAN", "starting_structure": "a calculated one from the Alexandria database"}, "values": {"r²SCAN_gap_without_the_coupling_eV": 0.71, "r²SCAN_gap_with_the_coupling_eV": 0.69, "valence_top_at": "Γ", "conduction_bottom_at": "zone-boundary point k = (0, 1, 0)", "valence_spin_splitting_meV": 0, "valence_spin_splitting_coefficient_α_eV_Å": 0, "conduction_spin_splitting_meV": 0, "conduction_spin_splitting_coefficient_α_eV_Å": 0}, "ground_state": {"method": "r²SCAN", "program": "dft", "energy_above_hull_meV_per_atom": 44, "magnetic_order": "none"}, "notes_on_the_results": {"notes": ["Without the coupling, neither edge is a threefold level that lies clear of the other bands, so no split-off energy is given.", "The remaining notes are on the crystal's structure and ground state.", "Another structure of this formula, one built by analogy in space group Pnma, lies 6 meV per atom below the crystal.", "At its size, the gap in r²SCAN is typically 20 to 40% too narrow, by our tests, and can be under half the real one."]}, "run_times": {"this_property": ["r²SCAN+SOC single point with band energies (14 atoms, 48 k-points, with a search for the band edges over many further k-points): 21 s on 16 vCPUs (AMD EPYC)."]}}